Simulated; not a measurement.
{"formula": "ScCo2IrB", "space_group": "P4/mmm", "property": "relaxed structure and formation energy", "method": {"name": "r²SCAN", "program": "dft", "known_error": "On magnetic metals in our tests, it missed measured formation enthalpies by 0.08 eV per atom and volumes by 2% on average. Its competing phases and elements may have used any of our builds. Put on one zero, their energies agreed within 0.13 meV per atom in nine of ten, but about one magnetic run in fifty ended in another state."}, "notes": ["A learned potential took the relaxation's first steps, and DFT finished it. No distortion of lower symmetry was looked for, except any that an order of spins or orbitals brings, so the crystal may be unstable against one.", "The values with spin–orbit coupling rest on a further run, with no atom moved and the spins started along c. All the others leave it out.", "The hull is built from a list of measured and predicted phases of these elements, in the same method. Most of those were relaxed by a learned potential and then loosely by DFT, which in a few left the potential's cell as it was.", "In our tests the cohesive energies of 22 transition metals missed by 0.4 eV per atom on average, and a compound carries its elements' errors in proportion.", "The states at the Fermi level are averaged over about 0.1 eV.", "Our list of phases has no other structure of this formula, so none was compared.", "r²SCAN puts the magnetic metals Cr, Fe and Co too low in energy beside many of their compounds, so one that has been made can seem unstable, most of all where that element is among its competing phases. In our tests, the formation energies of CoSb, Co₂P, Zr₂Co, HfCo₂, FeGe, FeSi and Cr₃Si lay about 0.1 to 0.2 eV per atom above measured ones, but those of Pt's alloys with Cr or Fe (CrPt₃, FePt, FePt₃ and Fe₃Pt) lay about as far below.", "r²SCAN can give a metal moments that are too large, or that the real one lacks, and can choose the wrong order."], "structure": {"cell": {"a": 3.926, "c": 4.059}, "sites": [["Sc", "1a", 0, 0, 0], ["Co", "2e", 0, 0.5, 0.5], ["Ir", "1c", 0.5, 0.5, 0], ["B", "1d", 0.5, 0.5, 0.5]], "relaxed_in": "r²SCAN", "before_relaxation": {"source": "a calculated one from the Alexandria database", "space_group": "P4/mmm", "cell": {"a": 3.918, "c": 4.083}, "sites": [["Sc", "1a", 0, 0, 0], ["Co", "2e", 0, 0.5, 0.5], ["Ir", "1c", 0.5, 0.5, 0], ["B", "1d", 0.5, 0.5, 0.5]]}}, "values": {"formation_energy_eV_per_atom": -0.471, "energy_above_hull_meV_per_atom": 111, "cohesive_energy_eV_per_atom": 5.83, "band_gap_eV": 0.0, "states_at_fermi_level_per_eV_per_atom": 0.32, "unenhanced_sommerfeld_coefficient_mJ_per_K2_per_mol_of_atoms": 0.75, "density_g_per_cm3": 9.71, "volume_Å3_per_atom": 12.51, "magnetic_order": "antiferromagnetic", "kind_of_order_is_decided_in_this_method": true, "net_moment_μB_per_formula_unit": 0.0, "formation_energy_with_spin_orbit_eV_per_atom": -0.464, "band_gap_with_spin_orbit_eV": 0.0, "states_at_fermi_level_with_spin_orbit_per_eV_per_atom": 0.33, "dimensions_of_bonding": 3, "is_polar": false, "nearest_neighbours_Å": {"Co–B": 1.96, "Ir–B": 2.03, "Sc–Ir": 2.78}, "neighbours": {"Sc": "4 Ir at 2.78 Å and 8 Co at 2.82 Å [cuboctahedron]", "Co": "2 B at 1.96 Å (180° apart), 4 Co at 2.78 Å, 4 Sc at 2.82 Å and 4 Ir at 2.82 Å", "Ir": "2 B at 2.03 Å (180° apart), 4 Sc at 2.78 Å and 8 Co at 2.82 Å", "B": "4 Co at 1.96 Å and 2 Ir at 2.03 Å [BCo₄Ir₂ octahedron]"}, "shortest_distances_of_other_pairs_Å": {"Sc–Sc": 3.93, "Ir–Ir": 3.93}, "lowest_mixture_of_other_formulas": [{"formula": "ScCo2B2", "space_group": "I4/mmm", "share_of_atoms": 0.333, "formation_energy_eV_per_atom": -0.562, "structure_is_by_analogy": true}, {"formula": "Sc3Ir5B2", "space_group": "P4/mbm", "share_of_atoms": 0.333, "formation_energy_eV_per_atom": -0.961, "structure_is_from": "the Materials Project"}, {"formula": "Co", "share_of_atoms": 0.267}, {"formula": "ScIr", "space_group": "Pm-3m", "share_of_atoms": 0.067, "formation_energy_eV_per_atom": -1.122, "structure_is_from": "the Materials Project"}], "energy_above_that_mixture_meV_per_atom": 111}, "notes_on_the_results": {"notes": ["The formation energy is relative to hcp Sc (ferromagnetic in r²SCAN, unlike the real metal; the moments lower that metal by about 40 meV per Sc atom), ferromagnetic fcc Co (lower in r²SCAN than its usual form), fcc Ir and α-rhombohedral B."]}, "run_times": {"relaxation_and_ground_state": ["The learned potential PET-OMat, first guess at the structure, which DFT may not use (5 atoms): 6 s on 4 vCPUs (AMD EPYC).", "r²SCAN single point, 14 runs: from 6 s (5 atoms, 128 k-points, spin-polarised) to 38 s (10 atoms, 726 k-points, spin-polarised) on 4 vCPUs (AMD EPYC), summing to 3.8 min.", "r²SCAN single point, 3 runs (spin-polarised): from 13 s (20 atoms, 192 k-points, light settings) to 26 s (10 atoms, 9×9×9 k-mesh) on 16 vCPUs, summing to 55 s.", "r²SCAN relaxation (5 atoms, 588 k-points, spin-polarised, 5 steps): 17 s on 4 vCPUs (AMD EPYC).", "r²SCAN relaxation, 2 runs (10 atoms, spin-polarised): 18 s (726 k-points, 4 steps) and 21 s (7×7×7 k-mesh, 7 steps) on 16 vCPUs (AMD EPYC).", "r²SCAN single point with band energies (10 atoms, 726 k-points, bands at 178 k-points, spin-polarised): 20 s on 16 vCPUs (AMD EPYC).", "r²SCAN single point with density of states (10 atoms, 144 k-points, 1,152-point k-mesh for the density of states, spin-polarised): 13 s on 16 vCPUs (AMD EPYC).", "r²SCAN+SOC single point with density of states (10 atoms, 144 k-points, 1,152-point k-mesh for the density of states): 27 s on 16 vCPUs (Intel Xeon).", "Together these used 58 vCPU-minutes."]}}